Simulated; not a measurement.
{"formula": "CsCaTiF6", "space_group": "C2/m", "property": "effective masses", "method": {"name": "r²SCAN+U without spin–orbit coupling or phonons, as the bare bands' conductivity masses, averaged over each edge's carriers at 300 K", "program": "The DFT code and BoltzTraP2 26.3.1"}, "notes": ["A carrier's mass is the harmonic mean over directions.", "The distance to the next band is the least at one k-point, among the states within 0.1 eV of the edge.", "A density-of-states mass is that of one band with both spins which would hold as many carriers.", "The moments are held in their order, which a real crystal may have lost at 300 K. Another order, even of nearly the same energy, can halve or double a heavy mass.", "Values are capped at 50 mₑ. A heavier mass is only rough, and the interpolation's noise can make it far too light.", "These masses can depend strongly on the U, and with the same U two codes differed by a quarter in one of our tests. Real carriers in such a crystal may hop as small polarons, which are left out.", "Coordinates of k are in the reciprocal axes of the conventional cell.", "The remaining notes are on the crystal's structure and ground state.", "In our tests on five chlorides and bromides, the gap in r²SCAN with a U was up to 1.5 eV too narrow. We have tested no fluoride, whose gap may be several eV too narrow.", "r²SCAN+U can choose the wrong magnetic order, or give one to a crystal that really has none.", "A U can give moments to a compound with one d electron that really has none, as it does the metal SrVO₃, and VO₂, whose ions really pair.", "With a U, an order of the d orbitals can distort a crystal far more than it really does."], "caution": "Some of these results are doubtful; see the notes after them.", "values": {"electron_mass_mₑ": "over 50", "electron_masses_by_direction_mₑ": {"at 2° from c": 37, "at 2° from the normal to the bc plane": "over 50", "along b": "over 50"}, "electron_density_of_states_mass_mₑ": 16, "effective_density_of_conduction_states_at_300_K_per_cm3": 1.6e+21, "conduction_bottom_at": "Γ", "distance_to_the_next_conduction_band_of_its_spin_eV": 0.0, "distance_to_the_conduction_bottom_of_the_other_spin_eV": 0.6, "hole_mass_mₑ": 35, "hole_masses_by_direction_mₑ": {"at 2° from c": 13, "at 2° from the normal to the bc plane": "over 50", "along b": "over 50"}, "hole_density_of_states_mass_mₑ": 13, "effective_density_of_valence_states_at_300_K_per_cm3": 1.2e+21, "valence_top_at": "zone-boundary point k = (0, 0, 0.5)", "distance_to_the_next_valence_band_of_its_spin_eV": 0.01, "distance_to_the_valence_top_of_the_other_spin_eV": "over 3"}, "structure": {"cell": {"a": 13.228, "b": 7.862, "c": 7.813, "beta": 125.59}, "sites": [["Cs", "4i", 0.3648, 0, 0.6136], ["Ca", "4e", 0.25, 0.25, 0], ["Ti", "2a", 0, 0, 0], ["Ti", "2c", 0, 0, 0.5], ["F", "4i", 0.0375, 0, 0.2868], ["F", "4i", 0.345, 0, 0.1034], ["F", "8j", 0.1239, 0.1805, 0.0963], ["F", "8j", 0.1296, 0.1717, 0.6577]], "relaxed_in": "r²SCAN+U (U = 1.4 eV on Ti)", "starting_structure": "a calculated one from the Alexandria database"}, "ground_state": {"method": "r²SCAN+U", "program": "dft", "energy_above_hull_meV_per_atom": 43, "magnetic_order": "ferromagnetic", "kind_of_order_is_decided_in_this_method": false}, "notes_on_the_results": {"notes": ["Electrons, whose edge lies at Γ: 36.8 mₑ at 2° from c, 150 at 2° from the normal to the bc plane and 250 along b, with a harmonic mean of 79. Their density-of-states mass, that of one band with both spins which would hold as many carriers as all their valleys do, is 15.9 mₑ. At the edge's own wavevector, the next band of its spin lies 0.07 eV higher. Among the states within 0.1 eV of the edge, that vertical distance falls to zero. The other spin's edge lies about 0.60 eV higher.", "Holes, whose edge lies at the zone-boundary point k = (0, 0, 0.5): 13.0 mₑ at 2° from c, 210 at 2° from the normal to the bc plane and 340 along b, with a harmonic mean of 35.4. Their density-of-states mass, that of one band with both spins which would hold as many carriers as all their valleys do, is 12.8 mₑ. At the edge's own wavevector, the next band of its spin lies 0.06 eV lower. Among the states within 0.1 eV of the edge, that vertical distance falls to about 0.01 eV. The other spin's edge lies about 4.24 eV lower.", "The remaining notes are on the crystal's structure and ground state.", "The crystal's relaxation began in space group Imma with 18 atoms in the primitive cell, and didn't keep that symmetry.", "The magnetic order is undecided, since the lowest states are too close to rank with confidence."], "on_the_method": {"known_error": "We have no test on magnets or on bands as narrow as its electrons' and holes', whose masses depend strongly on the functional and the U, and whose real carriers often hop as small polarons."}}, "run_times": {"this_property": ["r²SCAN+U single point with band energies, 4 runs (18 atoms, 128 k-points, spin-polarised): from 39 s (bands at 52 k-points) to 2.2 min (bands at 320 k-points) on 16 vCPUs (Intel Xeon), summing to 4.8 min.", "BoltzTraP2, band interpolation and Boltzmann transport (18 atoms, 6 bands, 60 irreducible k-points): 4 s on 4 vCPUs (AMD EPYC).", "Together these used 77 vCPU-minutes."]}}